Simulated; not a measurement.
{"formula": "LiCaMgSiN3", "space_group": "C2/m", "property": "orbital make-up of the electronic states", "method": {"name": "r²SCAN, with Löwdin's projections of the states", "program": "our DFT code", "known_error": "In our tests on 61 crystals, our DFT code and VASP agreed within 0.05 eV on a centre and 1 point on a share nine times in ten, but another choice of orbitals often changes a share by 10 to 60% of itself, and typically moves a centre by 0.1 eV, or by 0.3 for an early metal's d and 0.7 for a metal's p."}, "notes": ["Our DFT code projects the states on free atoms' orbitals, made orthogonal by Löwdin's method, and our own script averages over energy, so counts and shares are approximate.", "A shell's centre is the mean energy of the middle 80% of its filled states, over all its element's atoms, and its marks are the means around their 10% and 90% points. Its count includes its share of the bonds, so a formally empty shell has one too.", "What a shell has below the lowest energy that is counted, as in the 2s bands of N, O and F, is left out, so its count can be short.", "Energies are from the valence-band top, and states are counted down to −12 eV. A shell may have gaps between its marks, so its centre is a mean and needn't be a level. Weight in a distant band can pull a mark far out, and the centre too.", "The shares of the highest filled and the lowest empty state are means over any states that are degenerate with them. Those within 0.3 eV can differ, since a flatter band nearby can outweigh that state.", "The rest of the states lies in shells that aren't named, such as most elements' outer s, or in no orbital, as between the atoms. Most metals' empty p shells aren't projected on, so their neighbours' counts and shares take in part of that weight.", "The empty d shell of Ca is projected on for the shares, and not for the counts.", "The d shell of Ca is wide enough to take in part of the neighbours' states, so its weight in the filled states can be too high.", "The remaining notes are on the crystal's structure and ground state.", "The gap in r²SCAN is typically 20 to 30% too narrow, by our tests."], "structure": {"cell": {"a": 5.55, "b": 9.82, "c": 5.984, "beta": 97.03}, "sites": [["Li", "4i", 0.1804, 0, 0.41], ["Ca", "4g", 0, 0.1804, 0], ["Mg", "4h", 0, 0.2648, 0.5], ["Si", "4i", 0.37, 0, 0.8216], ["N", "4i", 0.3081, 0, 0.1102], ["N", "8j", 0.2464, 0.3549, 0.3103]], "relaxed_in": "r²SCAN", "starting_structure": "a calculated one from the Materials Project"}, "values": {"filled_shells": {"Si 3p": {"electrons_per_atom": 1.1, "centre_eV": -4.13, "lower_mark_eV": -5.1, "upper_mark_eV": -2.5}, "N 2p": {"electrons_per_atom": 4.8, "centre_eV": -2.45, "lower_mark_eV": -5.2, "upper_mark_eV": -0.8}}, "shares_within_0.3_eV_of_the_valence_band_top_percent": {"N 2p": 93, "Ca 3d": 3, "the rest": 4}, "shares_within_0.3_eV_of_the_conduction_band_bottom_percent": {"Ca 3d": 76, "Si 3p": 4, "N 2p": 3, "the rest": 17}, "shares_of_the_highest_filled_state_percent": {"N 2p": 96, "Ca 3d": 1, "the rest": 3}, "shares_of_the_lowest_empty_state_percent": {"Ca 3d": 74, "Si 3p": 7, "N 2p": 2, "the rest": 17}}, "ground_state": {"method": "r²SCAN", "program": "our DFT code", "energy_above_hull_meV_per_atom": 3, "magnetic_order": "none"}, "run_times": {"this_property": ["Our DFT code, r²SCAN single point with density of states, 2 runs (14 atoms, 5×5×5 k-mesh, 1,440-point k-mesh for the density of states): 18 to 23 s each on 16 vCPUs (AMD EPYC).", "Of these, the runs added for the analysis of the shells (methods run: r²SCAN) used 4.8 vCPU-minutes.", "Of these, the runs added for the analysis of the band edges (methods run: r²SCAN) used 6.1 vCPU-minutes.", "A calculation may also rest on runs that weren't added for it."]}}